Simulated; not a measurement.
{"formula": "ZnSnSb1.25P0.75", "space_group": "I-42d", "property": "random alloy", "of": {"alloy": "ZnSn(Sb1-xPx)2", "x": 0.375}, "method": {"name": "r²SCAN+rVV10 on a special quasirandom cell of 96 atoms, at 0 K and without the entropy of mixing; the gap is HSE06's without spin–orbit coupling, self-consistent on one k-point, plus what a dense mesh adds in the end members, and with degenerate band edges averaged", "program": "The DFT code, and icet 4.0 for the arrangement", "known_error": "In our tests on 14 alloys of tetrahedral semiconductors, the gap (with spin–orbit coupling, where that was calculated) was on average 0.2 eV narrower than the measured one (mostly at low temperature); and outside the nitrides the bowing was on average 0.1 eV off, and usually too small."}, "notes": ["The distances are means over each shared site's 4 nearest atoms.", "Coordinates of k are in the reciprocal axes of the conventional cell."], "structure": {"cell": {"a": 6.033, "c": 12.106}, "sites": [["Zn", "4a", 0, 0, 0], ["Sn", "4b", 0, 0, 0.5], [{"Sb": 0.625, "P": 0.375}, "8d", 0.2243, 0.25, 0.125]], "relaxed_in": "r²SCAN+rVV10", "starting_structure": "one between the relaxed ZnSnSb2 and ZnSnP2, both begun in the structure of ZnSnSb2, which is a calculated one from the Materials Project"}, "values": {"band_gap_eV": 0.47, "band_gap_with_spin_orbit_eV": 0.34, "gap_type": "direct", "valence_top_at": "Γ", "conduction_bottom_at": "Γ", "gaps_to_the_conduction_edge_at_other_points_eV": {"zone-boundary point k = (0.5, 0.5, 0)": 1.03, "zone-boundary point k = (0, 0, 1)": 1.2}, "bowing_at_this_x_eV": 2.3, "end_members_gaps_in_this_structure_eV": {"ZnSnSb2": 0.58, "ZnSnP2": 1.73}, "mixing_energy_meV_per_atom": 41.1, "interaction_parameter_eV_per_shared_site": 0.35, "formation_energy_eV_per_atom": -0.11, "density_g_per_cm3": 5.42, "volume_Å3_per_atom": 27.54, "volume_above_vegards_law_percent": -0.1, "mean_nearest_neighbour_distances_Å": {"Zn–Sb": 2.62, "Zn–P": 2.41, "Sn–Sb": 2.79, "Sn–P": 2.57}}, "ground_state": {"method": "r²SCAN+rVV10", "program": "dft", "energy_above_hull_meV_per_atom": 41}, "notes_on_the_results": {"notes": ["The gap with spin–orbit coupling is HSE06's, less the 0.13 eV that the coupling takes from r²SCAN+rVV10's gap in this cell.", "The structure is the supercell's average, in ZnSnSb2's symmetry, and the atoms lie up to 0.44 Å from its sites. A learned potential took the relaxation's first steps, and DFT finished it.", "The formation energy is relative to hcp Zn, grey Sn, rhombohedral Sb and black P (measured enthalpies usually start from red P or else from white P, which lies higher)."]}, "run_times": {"this_property": ["r²SCAN+rVV10 single point, 6 runs (8 atoms): from 6 s (75 k-points, light settings) to 13 s (6×6×6 k-mesh) on 4 vCPUs (AMD EPYC), summing to 54 s.", "r²SCAN+rVV10 relaxation (8 atoms, 75 k-points, 5 steps): 12 s on 4 vCPUs (AMD EPYC).", "r²SCAN+rVV10 single point with band energies, 4 runs (8 atoms, 5×5×5 k-mesh): from 10 s (bands at 10 k-points) to 19 s (bands at 61 k-points) on 4 vCPUs (AMD EPYC), summing to 50 s.", "r²SCAN+rVV10+SOC single point with band energies (8 atoms, 75 k-points, bands at 8 k-points): 11 s on 16 vCPUs (AMD EPYC).", "r²SCAN+rVV10+SOC single point with density of states (8 atoms, 75 k-points, 600-point k-mesh for the density of states): 2.5 min on 4 vCPUs (Intel Xeon 6975P-C).", "The learned potential PET-MAD, first guess at the structure, which DFT may not use (8 atoms): 8 s on 4 vCPUs (AMD EPYC).", "r²SCAN+rVV10 single point, 4 runs (8 atoms): from 10 s (75 k-points, spin-polarised) to 18 s (96 k-points) on 4 vCPUs (AMD EPYC), summing to 51 s.", "r²SCAN+rVV10 relaxation (8 atoms, 75 k-points, 5 steps): 12 s on 4 vCPUs (AMD EPYC).", "r²SCAN+rVV10 relaxation (96 atoms, 2×2×2 k-mesh, 5 steps): 2.0 min on 16 vCPUs (AMD EPYC).", "r²SCAN+rVV10 single point with band energies, 4 runs (8 atoms): from 5 s (75 k-points, bands at 16 k-points) to 11 s (12 k-points, bands at 4 k-points) on 4 vCPUs (AMD EPYC), summing to 36 s.", "r²SCAN+rVV10 single point with band energies (96 atoms, 1 k-point, bands at 4 k-points): 40 s on 16 vCPUs (AMD EPYC).", "The learned potential PET-MAD, relaxations of the shaken end members, with the choice of their supercell (96 atoms): 1.7 min on 4 vCPUs (AMD EPYC).", "HSE06 single point with band energies, 4 runs (8 atoms, bands at 4 k-points): from 14 s to 25 s (both of those: 12 k-points) on 16 vCPUs (AMD EPYC), summing to 80 s.", "icet and the learned potential PET-MAD, search for a special quasirandom structure, and its relaxation to start DFT from (96 atoms): 67 s on 4 vCPUs (AMD EPYC).", "r²SCAN+rVV10+SOC single point with band energies, 2 runs (8 atoms, 12 k-points, bands at 4 k-points): 18 to 32 s each on 4 vCPUs (AMD EPYC).", "r²SCAN+rVV10+SOC single point with band energies (96 atoms, 1 k-point, bands at 1 k-point): 1.7 min on 16 vCPUs (AMD EPYC).", "HSE06 single point with unfolded bands (96 atoms, 1 k-point, bands at 3 k-points): 36 min on 32 vCPUs (AMD EPYC).", "Together these used 22 vCPU-hours.", "Of these, the runs added for a random alloy's supercell (methods run: r²SCAN+rVV10, a learned potential, HSE06, r²SCAN+rVV10+SOC) used 21 vCPU-hours.", "A calculation may also rest on runs that weren't added for it.", "Its runs, timed or not, include those on its pure end members."]}}